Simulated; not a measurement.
{"formula": "Mg2GeO4", "space_group": "Imma", "property": "point defect", "of": {"defect": "Cl on O's site", "site": ["O", "8i", 0.2221, 0.25, 0.0007]}, "method": {"name": "r²SCAN supercell at one k-point, searched from several starting structures in PBEsol, relaxed in VASP, given its energies by single points in our DFT code, corrected for its size, and set against HSE06's band edges", "program": "VASP 6.6.1 for the supercells' structures, with our DFT code for their energies, our DFT code for the band edges and the permittivity, and pydefect 0.10.1 for the correction", "known_error": "Twenty donors' levels were 0.15 eV from measured ones on average, but the seven deeper than 0.1 eV were 0.4 off and the worst 1.4; formation energies were 0.5 eV off for Schottky and Frenkel pairs, nearly all in halides, and a like calculation of neutral oxygen vacancies was 0.8 eV off. All those tests but the oxygen vacancies' had VASP's energies for the supercells, and not our DFT code's. The cells weren't relaxed again in our DFT code, which would usually change the energies only slightly."}, "notes": ["The remaining notes are on the crystal's structure and ground state.", "The gap in r²SCAN is typically 20 to 30% too narrow, by our tests."], "caution": "Some of these results are doubtful; see the notes after them.", "values": {"host_band_gap_eV": 4.93, "stable_charges": [1, 0], "further_charges_may_be_stable": true, "transition_levels": [{"charges": "+1/0", "above_valence_band_eV": null, "below_conduction_band_eV": null}], "formation_energy_with_fermi_level_at_valence_band_top_eV": {"+1": -1.45, "0": null, "-1": 8.21}, "formation_energy_with_fermi_level_in_mid_gap_eV": 1.01, "growth_for_these_energies": {"favours_the_defect": "most", "chemical_potentials_from_elements_at_0_K_eV": {"Cl": -1.62, "O": -2.83}, "in_equilibrium_with": ["the phases into which the crystal would decompose, in its place", "elemental Ge", "solid MgGeO₃ from the Materials Project", "solid Mg₁₄Ge₅O₂₄ from the Materials Project", "solid MgCl₂ from the Materials Project"]}, "unpaired_electrons": {"+1": 0, "0": 1}}, "structure": {"cell": {"a": 5.891, "b": 5.871, "c": 8.355}, "sites": [["Mg", "4c", 0.25, 0.25, 0.25], ["Mg", "4e", 0, 0.25, 0.6396], ["Ge", "4a", 0, 0, 0], ["O", "8h", 0, 0.0141, 0.2208], ["O", "8i", 0.2221, 0.25, 0.0007]], "relaxed_in": "r²SCAN", "starting_structure": "a guess, made by putting other elements into another crystal's structure, and relaxing or resizing it with learned potentials"}, "ground_state": {"method": "r²SCAN", "program": "our DFT code", "energy_above_hull_meV_per_atom": 52, "magnetic_order": "none"}, "notes_on_the_results": {"notes": ["Charges from +1 to −1 were calculated, in a supercell of 84 atoms whose images lie 10.2 Å apart. There, at one mean-value k-point, away from Γ, VASP relaxed 13 defect structures with PBEsol, and then, with r²SCAN, the best at each charge that the defect held. A relaxation stops, often at its first step in the second functional, once it is predicted to gain under 4 meV more in the first or 8 meV in the second, and that gain is counted. One that runs out of steps may have up to 50 meV left. The size correction (after Kumagai and Oba) uses a static permittivity of 7.1 to 12.8 by axis. Of two sites it is on the one that is lowest at a charge of +1, by 0.38 eV in PBEsol. Its other charges were started only there, and on another site its levels may differ.", "Aligned by the mean electrostatic potential, HSE06's valence-band top lies 0.87 eV below r²SCAN's, and its conduction-band bottom 0.27 eV above r²SCAN's, whose gap is 3.78 eV with the supercell's settings. Unless it is said below, a deep level stays put while those edges move, so its depth changes by that edge's shift.", "The formation energies and levels are from single points in our DFT code with r²SCAN, at the same k-point, on the structures that VASP relaxed: the perfect cell's and the defect's at charges of +1, 0 and −1, and also as the trapped electron distorts it. The elements' energies are our DFT code's too, as the chemical potentials are. The structures, the spins, the orbitals that decide which states count and the relaxation that follows a capture are VASP's. So are r²SCAN's own gap and band edges above.", "It isn't known whether the defect can turn negative.", "At a charge of +1, it has 2 Mg at 2.39 to 2.46 Å, 2 Ge at 2.43 to 2.48 Å and 1 O at 2.90 Å, where O had 2 Ge at 1.97 Å and 2 Mg at 2.01 to 2.09 Å, and lies 0.5 Å off the site, and one Mg atom has moved 0.9 Å away from the defect's site. At a charge of 0 the defect has the localised electron. 39% of its orbital is on one Ge, with 41% in all on four O and 8% on one Cl nearby. The Ge's 5 bonds to O, of 1.84 to 1.96 Å, lengthen by between 0.05 and 0.28 Å, and its bond to Cl, of 2.43 Å, lengthens by 0.19 Å.", "At a charge of −1 it or the atoms near it can rearrange, but the best such structure that was found misses being stable by 0.34 eV where it comes nearest: it has 2 Mg at 2.39 to 2.46 Å, 2 Ge at 2.59 to 2.71 Å and 3 O at 2.75 to 2.89 Å, where O had 2 Ge at 1.97 Å, 2 Mg at 2.01 to 2.09 Å and 1 O at 2.94 Å, and lies 0.7 Å off the site, and one O atom has moved 1.0 Å away from the defect's site.", "These energies put the crystal 34 meV per atom above its competing phases of other formulas, so it is taken as level with them, which narrows the chemical potentials' range or fixes them.", "The following capture's numbers are only for information, and aren't settled, since the energy of one of its two charges isn't. At a charge of 0 the defect can capture a hole from the valence-band top, which frees 4.40 eV. The atoms then move, by 2.2 amu^½ Å in mass-weighted distance, and give 1.67 eV to phonons, so the emission peaks at 2.73 eV. Of that relaxation, 0.38 eV is the correction for the cell's size, mostly for the ions' polarisation beyond it. The motion and its forces are only those within the cell. By the forces that set off that motion, the phonons' mean energy is 62 meV, and so the Huang–Rhys factor is 27. That makes the band 0.76 eV wide at half its height in the cold, and 0.83 eV at 300 K. The two states' parabolas cross 1.1 eV up, which is the classical barrier to capture without light. Any error in HSE06's gap passes into these energies.", "At a charge of 0 the electron is loosely trapped. In our tests such ones came out up to 1.1 eV deeper than in HSE06, so that charge's energy and levels aren't settled.", "These numbers aren't settled, and are only for information. With the Fermi level at the valence-band top, the formation energy came out at 2.95 eV at a charge of 0. A localised carrier's energy is from an orbital of the distorted cell without it, and moves with its band edge from r²SCAN to HSE06. Counted from the valence-band top, the runs put the level (+1/0) at 4.40 eV.", "Cl₂ and O₂ are taken as no richer than at 1000 K and 1 bar, and all else is at 0 K. With the Fermi level less than 1.45 eV above the valence-band top its energy is below zero, so it would form until it had pushed the Fermi level back. The supercell's shape and volume were held, and the strain around this Cl reaches its images, so the formation energies may be too high or too low.", "Only the nearest neighbours are listed, so longer bonds may be left out. HSE06 often makes so wide a gap too narrow, by a few tenths of an eV or, in the widest, by over 2 eV, so levels may lie further from one edge or both than is given, and one just inside the true gap may be missed. The edges' error also passes into the formation energies of charged states, and of those with a shallow or localised carrier.", "The remaining notes are on the crystal's structure and ground state.", "The crystal lies 52 meV per atom above another structure of this formula, a measured one (COD 9010486) in space group Fd-3m."]}, "run_times": {"this_property": ["Our DFT code, r²SCAN single point (14 atoms, 72 k-points): 4 s on 4 vCPUs (AMD EPYC).", "Our DFT code, HSE06 single point with band energies (14 atoms, 48 k-points, bands at 2 k-points): 36 s on 16 vCPUs (AMD EPYC).", "Our DFT code, r²SCAN single point with band energies (14 atoms, 5×5×5 k-mesh, bands at 4 k-points): 5 s on 4 vCPUs (AMD EPYC).", "Our DFT code, r²SCAN DFPT Γ-point phonons, permittivity and Born charges with their ground state (14 atoms, 72 k-points, further k-points of its own for the field's response): 20 s on 16 vCPUs (AMD EPYC).", "pydefect, finite-size charge corrections, 17 runs: 2 to 3 s each on 4 vCPUs, summing to 38 s.", "Our DFT code, r²SCAN single point, 5 runs (84 atoms, 1 k-point): from 47 s (charged cell) to 96 s (spin-polarised) on 4 vCPUs (Intel Xeon), summing to 5.2 min.", "Our DFT code, r²SCAN single point with band energies (14 atoms, 5×5×5 k-mesh, bands at 16 k-points): 10 s on 4 vCPUs (Intel Xeon).", "Its runs, timed or not, include those on the perfect crystal, and any on an element, but not those behind its hull of competing phases."]}}